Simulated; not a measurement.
{"material": "amorphous SiO₂/largely crystalline HfO₂ with an oxide layer of 50% La and 50% Lu", "family": "dipole layers between amorphous silica and largely crystalline hafnia", "design": {"dopant": "La", "codopant": "Lu", "share": 50}, "added_cations_1e14_per_cm2": {"La": 3.63, "Lu": 3.63}, "method": "Learned potentials made this structure. NEP89 quenched the two films, and PET-MAD relaxed them, and then, with every mass set to 25 u, melted the middle of the stack at 5000 K, held it at 3200 K for 4.5 ps, cooled it to 1400 K in 9 ps and then to 100 K, and relaxed it. r²SCAN at 500 eV (PAW, Γ point, dipole correction) then relaxed it for up to 12 steps, towards 0.12 eV/Å. Atoms tagged 0 stayed where the potentials put them, and those tagged 2 moved as one body. The undoped stacks' and crystalline oxides' values were calculated beforehand in the DFT code, with the same PAW files. A threshold shift is the vacuum step of a blank, which is the same stack with a layer of HfO₂, less this stack's.", "check_against_measurements": "This method missed its check: for six elements, differences between mean shifts were 0.32 V off, where 0.25 was allowed and predicting no change gives 0.44. That supports a large change's direction, and not its size. The other quantities are unchecked. No measured shift was compared for Lu.", "limits": "There is no silicon channel, gate metal or fixed charge, and the layer was put at the interface by hand. The potentials have no explicit long-range electrostatics. PET-MAD's energies favour large dipoles more than r²SCAN's do, so it probably exaggerates differences between layers. The slab's free faces can set its gap. The melt's height is fixed by an assumed volume for each oxide, which the added thickness mostly repeats.", "note": "This is one small glass. Its step scatters from glass to glass by 0.6 to 1.2 V, depending on the layer, so only the mean of many is a prediction. A state's shares are as the DFT code divides it among the atoms, and another division would give other shares.", "zero_of_the_shifts": "The blank only adds HfO₂ to HfO₂, which should shift nothing, yet its vacuum step lies 0.26 ± 0.05 V from that of the stack with no layer, for an unknown cause. So the zero of these shifts is unsure by about that much, and those from the blank were mostly more negative than the measured ones.", "threshold_shift_of_all_cells_V": {"mean": -0.413, "standard_error": 0.068, "cells": 128, "mean_from_the_stack_with_no_layer": -0.148}, "r2SCAN": {"vacuum_step_hafnia_less_silica_eV": -1.327, "slab_gap_eV": 4.198, "highest_filled_state_shares": {"Si": 0.0, "O": 0.92, "Hf": 0.02, "Lu": 0.03, "La": 0.04}, "lowest_empty_state_shares": {"Si": 0.0, "O": 0.43, "Hf": 0.48, "Lu": 0.05, "La": 0.03}, "threshold_shift_V": -0.468, "largest_force_left_eV_per_angstrom": 0.072, "dopants": {"La": {"effective_coordination_number": 5.5, "oxygen_bond_angstrom": 2.444, "share_of_its_oxygens_on_Si": 0.37, "share_of_its_oxygens_on_Hf": 0.63}, "Lu": {"effective_coordination_number": 5.56, "oxygen_bond_angstrom": 2.22, "share_of_its_oxygens_on_Si": 0.27, "share_of_its_oxygens_on_Hf": 0.82}}, "Si_O_Si_bridges": 43, "oxygens_on_one_Si": 10, "O_O_bonds": 0}, "structure_from_the_learned_potentials": {"cell_angstrom": [10.5, 10.5, 29.0], "elements": "Si O O Si O O Si O O O O O O O O O O O Si Si O Si O O O O Si Si O O Si O O Si Si O Si O Si Si O O O O Si Si O O O O O O O Si Si O O O Si Si Si O O Si O O O Si O O O Si O O O O Hf O O O O Hf O O O O Hf O O O O O O Hf O Hf O O Hf O O O O Hf Hf Hf Hf Hf O Hf Hf Hf Hf O Hf Hf Hf O Hf O O O O Hf O Hf O O O O O O O O O O Hf O O Hf O Hf O O Lu O O La O La O O O Lu La O O O O Lu O O Lu La", "tags": "00100110100011011001000010011011101100100111100001101101110010010111010111121121111211222212122221221222112121112122112211122111221212221122211211111111111111111111", "positions_angstrom": [[9.808, 4.388, 5.9], [6.827, 3.411, 7.694], [4.548, 8.579, 16.85], [0.954, 9.727, 6.347], [6.502, 7.398, 5.351], [4.984, 6.659, 9.686], [2.995, 4.526, 9.121], [2.878, 5.903, 8.256], [8.535, 7.537, 9.696], [0.759, 0.532, 5.362], [5.803, 4.938, 5.903], [9.678, 7.114, 7.355], [5.527, 5.795, 12.092], [5.968, 1.007, 12.427], [9.866, 4.404, 7.515], [3.245, 8.437, 9.15], [8.504, 9.577, 13.506], [4.779, 7.23, 7.188], [6.358, 0.833, 6.335], [9.262, 0.506, 13.48], [8.28, 4.0, 5.506], [10.03, 7.358, 5.792], [0.396, 3.266, 5.407], [7.738, 0.859, 7.234], [6.356, 4.166, 10.207], [0.888, 8.255, 5.666], [6.811, 3.658, 6.097], [9.311, 6.532, 10.746], [4.894, 9.838, 10.727], [4.859, 0.7, 7.051], [10.44, 4.205, 9.029], [3.619, 7.586, 11.654], [9.625, 3.099, 9.93], [3.263, 0.778, 7.486], [5.814, 3.231, 9.001], [3.314, 4.983, 10.691], [3.914, 7.117, 8.532], [10.159, 9.804, 7.369], [5.172, 0.95, 11.05], [6.037, 6.415, 6.546], [4.265, 3.652, 8.513], [1.333, 4.061, 14.785], [5.76, 1.743, 9.728], [1.545, 3.817, 9.024], [4.321, 6.203, 11.098], [0.844, 1.93, 6.212], [7.196, 6.24, 7.705], [6.655, 10.052, 5.354], [10.175, 5.834, 5.225], [0.98, 1.518, 10.702], [10.138, 7.317, 11.859], [2.39, 1.992, 6.775], [2.301, 9.843, 11.123], [2.425, 0.887, 10.576], [7.415, 8.677, 5.748], [0.28, 0.189, 14.067], [10.278, 5.591, 9.839], [3.028, 0.899, 9.073], [9.21, 0.554, 7.881], [8.287, 7.394, 8.123], [9.863, 1.614, 10.561], [6.299, 2.237, 5.491], [8.869, 8.301, 5.104], [3.551, 8.913, 10.683], [10.222, 1.77, 7.412], [8.158, 5.621, 11.429], [9.789, 6.823, 15.55], [6.812, 4.79, 11.628], [7.6, 8.695, 7.391], [9.189, 0.565, 9.505], [2.43, 9.941, 7.015], [2.893, 3.68, 15.082], [6.222, 0.586, 20.114], [2.061, 7.523, 15.507], [6.292, 5.612, 20.208], [6.269, 9.097, 23.885], [7.898, 6.661, 16.145], [4.676, 3.396, 18.757], [2.771, 9.099, 23.886], [8.959, 3.27, 16.732], [3.107, 8.28, 19.627], [3.74, 6.852, 16.408], [4.038, 10.138, 14.388], [4.516, 6.694, 21.882], [0.79, 4.135, 17.721], [6.425, 8.152, 19.389], [4.514, 2.696, 23.458], [9.767, 6.658, 23.843], [1.017, 9.418, 22.073], [2.767, 3.844, 23.896], [7.239, 8.434, 16.387], [6.265, 1.403, 23.829], [6.325, 5.304, 16.473], [2.768, 0.034, 22.353], [1.01, 1.448, 21.873], [6.269, 0.034, 22.356], [4.513, 1.443, 21.873], [3.205, 4.684, 16.367], [9.769, 0.038, 22.359], [9.769, 9.101, 23.891], [9.672, 5.445, 20.198], [4.518, 9.416, 22.067], [8.018, 1.447, 21.877], [4.519, 7.95, 23.463], [0.978, 1.176, 19.621], [8.121, 1.38, 19.733], [1.015, 2.696, 23.463], [2.781, 4.489, 18.565], [6.262, 3.845, 23.886], [4.651, 7.21, 19.886], [8.227, 7.041, 19.819], [9.452, 4.139, 18.601], [8.02, 7.95, 23.464], [1.924, 6.397, 17.908], [6.266, 5.284, 22.362], [2.766, 5.285, 22.369], [6.178, 4.674, 18.421], [9.279, 1.294, 12.035], [1.018, 7.952, 23.468], [9.766, 1.405, 23.834], [9.77, 8.033, 19.381], [6.267, 0.381, 15.555], [4.459, 0.563, 17.984], [9.768, 5.288, 22.37], [8.021, 6.696, 21.881], [4.262, 1.536, 19.667], [9.719, 0.178, 20.24], [9.917, 2.553, 19.634], [8.018, 4.17, 22.076], [8.022, 9.419, 22.071], [2.78, 5.54, 20.26], [2.768, 6.657, 23.839], [7.51, 3.257, 19.027], [2.763, 1.403, 23.824], [1.017, 4.171, 22.081], [6.271, 6.654, 23.834], [7.463, 1.892, 16.114], [2.733, 0.304, 20.257], [4.513, 4.167, 22.071], [8.016, 2.698, 23.463], [9.765, 3.847, 23.895], [5.829, 4.937, 14.433], [6.044, 3.036, 15.407], [1.014, 6.699, 21.885], [0.94, 5.747, 16.144], [4.023, 3.853, 13.95], [3.648, 1.584, 11.417], [6.033, 8.874, 14.267], [8.156, 5.832, 18.134], [0.074, 8.267, 13.768], [4.65, 6.616, 14.706], [2.398, 2.683, 19.435], [7.8, 0.757, 17.828], [6.196, 9.736, 17.818], [2.939, 10.205, 16.37], [4.495, 5.997, 18.269], [2.907, 2.091, 15.484], [8.74, 1.567, 14.624], [6.827, 3.901, 12.951], [4.863, 1.615, 14.14], [7.24, 6.461, 14.312], [1.035, 0.732, 17.664], [1.254, 7.3, 19.761], [0.338, 2.101, 15.87]]}, "structure_after_r2SCAN": {"cell_angstrom": [10.5, 10.5, 29.0], "elements": "Si O O Si O O Si O O O O O O O O O O O Si Si O Si O O O O Si Si O O Si O O Si Si O Si O Si Si O O O O Si Si O O O O O O O Si Si O O O Si Si Si O O Si O O O Si O O O Si O O O O Hf O O O O Hf O O O O Hf O O O O O O Hf O Hf O O Hf O O O O Hf Hf Hf Hf Hf O Hf Hf Hf Hf O Hf Hf Hf O Hf O O O O Hf O Hf O O O O O O O O O O Hf O O Hf O Hf O O Lu O O La O La O O O Lu La O O O O Lu O O Lu La", "tags": "00100110100011011001000010011011101100100111100001101101110010010111010111121121111211222212122221221222112121112122112211122111221212221122211211111111111111111111", "positions_angstrom": [[9.808, 4.388, 5.9], [6.827, 3.411, 7.694], [4.55, 9.116, 16.5], [0.954, 9.727, 6.347], [6.502, 7.398, 5.351], [4.996, 6.666, 9.654], [3.012, 4.532, 9.123], [2.878, 5.903, 8.256], [8.515, 7.532, 9.694], [0.759, 0.532, 5.362], [5.803, 4.938, 5.903], [9.678, 7.114, 7.355], [5.652, 5.913, 11.968], [6.034, 1.119, 12.309], [9.866, 4.404, 7.515], [3.26, 8.459, 9.129], [8.563, 9.93, 13.4], [4.779, 7.23, 7.188], [6.358, 0.833, 6.335], [9.265, 0.874, 13.409], [8.28, 4.0, 5.506], [10.03, 7.358, 5.792], [0.396, 3.266, 5.407], [7.738, 0.859, 7.234], [6.36, 4.138, 10.19], [0.888, 8.255, 5.666], [6.811, 3.658, 6.097], [9.359, 6.552, 10.719], [4.887, 9.852, 10.76], [4.859, 0.7, 7.051], [10.485, 4.269, 9.003], [3.6, 7.589, 11.604], [9.638, 3.175, 9.85], [3.263, 0.778, 7.486], [5.811, 3.229, 8.979], [3.358, 4.985, 10.684], [3.914, 7.117, 8.532], [10.159, 9.804, 7.369], [5.168, 0.982, 10.984], [6.037, 6.415, 6.546], [4.265, 3.652, 8.513], [1.376, 4.586, 14.411], [5.746, 1.719, 9.638], [1.57, 3.819, 9.008], [4.349, 6.224, 11.074], [0.844, 1.93, 6.212], [7.196, 6.24, 7.705], [6.655, 10.052, 5.354], [10.175, 5.834, 5.225], [0.968, 1.538, 10.687], [10.169, 7.393, 11.788], [2.39, 1.992, 6.775], [2.299, 9.872, 11.128], [2.419, 0.923, 10.567], [7.415, 8.677, 5.748], [0.318, 0.639, 13.923], [10.365, 5.666, 9.791], [3.022, 0.879, 9.068], [9.21, 0.554, 7.881], [8.287, 7.394, 8.123], [9.859, 1.717, 10.494], [6.299, 2.237, 5.491], [8.869, 8.301, 5.104], [3.54, 8.926, 10.665], [10.222, 1.77, 7.412], [8.265, 5.535, 11.356], [9.845, 7.405, 15.231], [6.87, 4.795, 11.571], [7.6, 8.695, 7.391], [9.195, 0.601, 9.501], [2.43, 9.941, 7.015], [2.921, 4.192, 14.749], [6.213, 1.22, 19.775], [2.096, 8.042, 15.096], [6.288, 6.204, 19.835], [6.26, 9.748, 23.51], [7.94, 7.232, 15.783], [4.668, 3.984, 18.428], [2.762, 9.751, 23.512], [8.986, 3.932, 16.323], [3.042, 8.863, 19.27], [3.776, 7.392, 16.028], [4.045, 10.716, 14.11], [4.507, 7.346, 21.508], [0.797, 4.706, 17.374], [6.397, 8.744, 19.017], [4.505, 3.348, 23.084], [9.758, 7.309, 23.469], [1.009, 10.07, 21.699], [2.758, 4.496, 23.522], [7.237, 8.982, 15.997], [6.256, 2.055, 23.455], [6.254, 6.028, 16.186], [2.759, 0.685, 21.978], [1.001, 2.1, 21.499], [6.261, 0.686, 21.982], [4.504, 2.095, 21.498], [3.236, 5.216, 16.018], [9.76, 0.69, 21.985], [9.76, 9.753, 23.517], [9.686, 6.082, 19.817], [4.51, 10.068, 21.693], [8.009, 2.099, 21.503], [4.51, 8.602, 23.088], [0.977, 1.815, 19.27], [8.123, 1.988, 19.385], [1.006, 3.348, 23.089], [2.79, 5.072, 18.219], [6.253, 4.496, 23.512], [4.602, 7.816, 19.503], [8.197, 7.658, 19.432], [9.458, 4.755, 18.226], [8.011, 8.602, 23.089], [1.928, 6.967, 17.518], [6.257, 5.936, 21.988], [2.757, 5.937, 21.994], [6.151, 5.258, 18.057], [9.209, 1.592, 11.945], [1.009, 8.604, 23.094], [9.757, 2.057, 23.459], [9.733, 8.652, 18.983], [6.281, 0.986, 15.288], [4.456, 1.124, 17.635], [9.759, 5.939, 21.995], [8.012, 7.348, 21.507], [4.263, 2.124, 19.296], [9.72, 0.806, 19.877], [9.893, 3.186, 19.289], [8.009, 4.822, 21.702], [8.013, 10.071, 21.696], [2.77, 6.152, 19.896], [2.759, 7.309, 23.465], [7.509, 3.812, 18.536], [2.755, 2.054, 23.45], [1.008, 4.823, 21.707], [6.262, 7.306, 23.459], [7.476, 2.5, 15.94], [2.719, 0.922, 19.89], [4.504, 4.819, 21.697], [8.007, 3.35, 23.089], [9.756, 4.499, 23.521], [5.851, 5.435, 14.237], [5.972, 3.639, 15.411], [1.005, 7.35, 21.511], [0.96, 6.259, 15.773], [4.065, 4.346, 13.635], [3.662, 1.646, 11.352], [6.055, 9.464, 13.916], [8.156, 6.423, 17.764], [0.271, 8.716, 13.457], [4.683, 7.136, 14.33], [2.395, 3.297, 19.102], [7.844, 1.273, 17.523], [6.191, 10.3, 17.418], [2.905, 10.738, 16.041], [4.458, 6.569, 17.922], [2.927, 2.62, 15.177], [8.739, 1.987, 14.478], [6.766, 3.966, 12.931], [4.968, 2.169, 13.921], [7.328, 6.81, 13.978], [1.038, 1.365, 17.325], [1.198, 7.845, 19.362], [0.348, 2.675, 15.532]]}, "run_times": ["melt and quench of 2 cells with the learned potential PET-MAD, 64 runs (164 atoms): 2,017 to 5,329 s each on 4 vCPUs (AMD EPYC, Intel Xeon).", "r²SCAN relaxation, 128 runs (164 atoms): 129 to 757 s each on 16 vCPUs (AMD EPYC, Intel Xeon).", "HSE06 single point, 4 runs (164 atoms): 446 to 732 s each on 16 vCPUs (AMD EPYC, Intel Xeon)."]}